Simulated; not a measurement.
{"formula": "RbPO3", "space_group": "Cmcm", "property": "spin–orbit splittings at the band edges", "method": {"name": "r²SCAN with spin–orbit coupling", "program": "dft", "known_error": "In our tests on 11 semiconductors with no atom heavier than tellurium, r²SCAN's split-off energies were typically 5% under the measured ones (in Carrier and Wei, arXiv:cond-mat/0403409), while its gaps are usually too narrow, and its spin splittings have had only one test against measurement (Sakano et al., arXiv:1205.3005)."}, "notes": ["The bands, and so the gap, were made self-consistent with spin–orbit coupling, with no atom moved.", "The crystal has an inversion, which with time reversal keeps every level twofold, so no band's spins are split.", "The remaining notes are on the crystal's structure and ground state.", "The gap in r²SCAN is typically 20 to 30% too narrow, by our tests."], "structure": {"cell": {"a": 5.969, "b": 12.996, "c": 4.83}, "sites": [["Rb", "4c", 0, 0.3459, 0.25], ["P", "4c", 0, 0.0792, 0.25], ["O", "4a", 0, 0, 0], ["O", "8g", 0.215, 0.1372, 0.25]], "relaxed_in": "r²SCAN", "starting_structure": "a calculated one from the Materials Project"}, "values": {"r²SCAN_gap_without_the_coupling_eV": 5.27, "r²SCAN_gap_with_the_coupling_eV": 5.27, "valence_top_at": "Γ", "conduction_bottom_at": "Γ", "valence_spin_splitting_meV": 0, "valence_spin_splitting_coefficient_α_eV_Å": 0, "conduction_spin_splitting_meV": 0, "conduction_spin_splitting_coefficient_α_eV_Å": 0}, "ground_state": {"method": "r²SCAN", "program": "dft", "energy_above_hull_meV_per_atom": 67, "magnetic_order": "none"}, "notes_on_the_results": {"notes": ["Without the coupling, neither edge is a threefold level that lies clear of the other bands, so no split-off energy is given.", "The remaining notes are on the crystal's structure and ground state.", "The crystal lies 67 meV per atom above another structure of this formula, a measured one (COD 2310557) in space group P2_1/c."]}, "run_times": {"this_property": ["r²SCAN+SOC single point with band energies (10 atoms, 48 k-points, with a search for the band edges over many further k-points): 6 s on 16 vCPUs (AMD EPYC)."]}}